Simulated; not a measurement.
{"formula": "MnB", "space_group": "Cmcm", "property": "core-level shift in X-ray photoemission", "of": {"line": "B 1s", "reference": "ZrB₂, in space group 191"}, "method": {"name": "r²SCAN without spin–orbit coupling, with a core electron lifted to the Fermi level on one atom in a supercell of 48 atoms, and the valence electrons relaxed (ΔSCF). Our own script subtracts the reference crystal's result", "program": "VASP 6.6.1", "known_error": "Our only tests on magnets were ten lines of Fe, Co, Ni, NiO, Co₃Sn₂S₂, CuBi₂O₄ and VN (to which r²SCAN gives moments), of which divalent Cu's lay 1.5 eV below the measured one, and the others from 0.7 below to 0.4 above, while in ionic oxides without moments most lines were about 1 eV too high."}, "notes": ["The spins were started in the crystal's ferromagnetic order. The reference, ZrB₂, is calculated with no moments allowed, so any shift includes what the moments themselves do.", "A positive shift is a higher binding energy than the reference's. The initial-state part is from the level's depth in the ground state, and the screening part is positive where the hole is screened less well than in the reference. Satellites, vibrations and surfaces are left out.", "The level's depth is from the crystal's own cell, and the screening part from two runs of the supercell with the same settings, with the hole and without. There the hole's atom is a species of its own, and the others may have softer PAW files.", "The reference was calculated at its measured structure.", "The remaining notes are on the crystal's structure and ground state.", "r²SCAN can give a metal moments that are too large, or that the real one lacks, and can choose the wrong order."], "structure": {"cell": {"a": 2.972, "b": 7.625, "c": 2.945}, "sites": [["Mn", "4c", 0, 0.1441, 0.25], ["B", "4c", 0, 0.4316, 0.25]], "relaxed_in": "r²SCAN", "starting_structure": "a calculated one from the Materials Cloud three-dimensional crystals database, as copied in the data set Massive Atomic Diversity"}, "values": {"binding_energy_from_the_fermi_level_eV": 187.66, "binding_energy_shift_eV": -0.24, "initial_state_part_eV": -0.06, "screening_part_eV": -0.18, "counted_from": "the Fermi level", "reference_counted_from": "the Fermi level"}, "ground_state": {"method": "r²SCAN", "program": "our DFT code", "energy_above_hull_meV_per_atom": 11, "magnetic_order": "ferromagnetic"}, "notes_on_the_results": {"notes": ["The remaining notes are on the crystal's structure and ground state.", "The crystal lies 11 meV per atom above another structure of this formula, a measured one (COD 4003013) in space group Pnma."]}, "run_times": {"this_property": ["VASP, r²SCAN ground state with its core levels, 2 runs: 29 s (3 atoms, 8,379 k-points) and 4.3 min (4 atoms, 6,318 k-points, spin-polarised) on 16 vCPUs (AMD EPYC).", "VASP, r²SCAN ΔSCF core-level binding energy from a ground state and a core-hole run, 2 runs: 12 min (48 atoms, 72 k-points, spin-polarised) and 12 min (81 atoms, 48 k-points) on 16 vCPUs (AMD EPYC).", "Together these used 7.8 vCPU-hours.", "Its runs, timed or not, include those on its reference."]}}